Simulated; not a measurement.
{"formula": "Yb8Cl17", "space_group": "C2/c", "property": "orbital make-up of the electronic states", "method": {"name": "r²SCAN, with Löwdin's projections of the states", "program": "our DFT code", "known_error": "In our tests on 61 crystals, our DFT code and VASP agreed within 0.05 eV on a centre and 1 point on a share nine times in ten, but another choice of orbitals often changes a share by 10 to 60% of itself, and typically moves a centre by 0.1 eV, or by 0.3 for an early metal's d and 0.7 for a metal's p."}, "notes": ["Our DFT code projects the states on free atoms' orbitals, made orthogonal by Löwdin's method, and our own script averages over energy, so counts and shares are approximate.", "A shell's centre is the mean energy of the middle 80% of its filled states, over all its element's atoms, and its marks are the means around their 10% and 90% points. Its count includes its share of the bonds, so a formally empty shell has one too.", "Energies are from the Fermi level, and states are counted down to −12 eV, or −17 for Yb 5d and Cl 3p. A shell may have gaps between its marks, so its centre is a mean and needn't be a level. Weight in a distant band can pull a mark far out, and the centre too.", "Densities of states are of both spins, and are converged to about 5%, except beside narrow peaks and in dips. Those at the Fermi level are averaged over about 0.1 eV, so beside a steep edge they take in its tail.", "Most metals' empty p shells aren't projected on, so their neighbours' counts and shares take in part of that weight.", "The d shell of Yb is wide enough to take in part of the neighbours' states, so its weight in the filled states and at the Fermi level can be too high.", "These states are calculated without spin–orbit coupling, which would split Yb 4f.", "The remaining notes are on the crystal's structure and ground state.", "r²SCAN binds trivalent Yb too weakly, by about 0.6 eV for each Yb atom beyond its usual error, and divalent YbCl₂ by 0.4, in our tests against measurement.", "r²SCAN can give a metal moments that are too large, or that the real one lacks, and can choose the wrong order."], "caution": "Some of these results are doubtful; see the notes after them.", "values": {"filled_shells": {"Yb 5d": {"electrons_per_atom": 0.9, "centre_eV": -5.95, "lower_mark_eV": -7.0, "upper_mark_eV": -4.7}, "Yb 4f": {"electrons_per_atom": 13.8, "centre_eV": -0.28, "lower_mark_eV": -0.4, "upper_mark_eV": -0.1}, "Cl 3p": {"electrons_per_atom": 5.4, "centre_eV": -5.53, "lower_mark_eV": -6.8, "upper_mark_eV": -4.5}}, "states_at_the_fermi_level_per_eV_per_atom": 0.92, "mean_states_per_eV_per_atom_in_ranges_from_the_fermi_level": {"−1.5 to 0 eV": 2.96, "−0.3 to 0 eV": 8.2, "0 to 0.3 eV": 0.14, "0 to 1.5 eV": 0.028}, "shares_at_the_fermi_level_percent": {"Yb 4f": 99, "Cl 3p": 1}, "states_at_the_fermi_level_per_eV_per_atom_of_its_element": {"Yb 5d": 0.007, "Yb 4f": 2.84, "Cl 3p": 0.01}}, "structure": {"cell": {"a": 54.426, "b": 6.52, "c": 6.939, "beta": 96.37}, "sites": [["Yb", "8f", 0.0298, 0.231, 0.0714], ["Yb", "8f", 0.0909, 0.2255, 0.5331], ["Yb", "8f", 0.153, 0.2256, 0.1813], ["Yb", "8f", 0.2157, 0.2257, 0.6316], ["Cl", "4e", 0, 0.9376, 0.25], ["Cl", "8f", 0.0259, 0.3833, 0.4292], ["Cl", "8f", 0.0603, 0.0609, 0.8024], ["Cl", "8f", 0.0801, 0.401, 0.1758], ["Cl", "8f", 0.1214, 0.0583, 0.854], ["Cl", "8f", 0.1375, 0.4153, 0.5033], ["Cl", "8f", 0.1833, 0.0537, 0.9191], ["Cl", "8f", 0.1962, 0.4362, 0.2997], ["Cl", "8f", 0.2445, 0.0181, 0.386]], "relaxed_in": "r²SCAN", "starting_structure": "a calculated one from the Materials Project"}, "ground_state": {"method": "r²SCAN", "program": "our DFT code", "energy_above_hull_meV_per_atom": 0, "magnetic_order": "ferromagnetic", "kind_of_order_is_decided_in_this_method": false}, "notes_on_the_results": {"notes": ["Averaged over about 0.1 eV, the curve that gives the ranges' means has 2.023 at its own Fermi level, so the figures at the Fermi level depend much on how the states are smeared and sampled.", "Within 1.5 eV of the Fermi level the density of states, per eV and atom and averaged over about 0.1 eV, is highest (15.03) at −0.30 eV. It stays above half of that from −0.42 to −0.18 eV. Within 1.5 eV of the Fermi level it is lowest (0.000) at +1.00 eV.", "The remaining notes are on the crystal's structure and ground state.", "The magnetic order is undecided, since the lowest states are too close to rank with confidence.", "The ground state's Fermi level lies less than 0.1 eV below a gap of about 2.0 eV, with 2 holes between them for every 50 atoms. A functional without exact exchange, or a high symmetry, can spread out a carrier that the real crystal traps. r²SCAN puts ytterbium's filled 4f states too high, which often closes a gap, and then makes its magnetic order unreliable. In that functional the crystal's electrons nearly fill whole bands, so the real one may well be a semiconductor.", "Its moment on Yb probably comes from its 4f states lying too high, since divalent Yb has none."]}, "run_times": {"this_property": ["Our DFT code, r²SCAN single point with density of states, with its SCF unconverged (50 atoms, 180 k-points, 10×10×10 k-mesh for the density of states, spin-polarised): 42 min on 32 vCPUs (Intel Xeon).", "Our DFT code, r²SCAN single point with density of states, out of memory (50 atoms, 180 k-points, 10×10×10 k-mesh for the density of states, spin-polarised): 4 s on 32 vCPUs (Intel Xeon).", "Our DFT code, r²SCAN single point with density of states (50 atoms, 180 k-points, 10×10×10 k-mesh for the density of states, spin-polarised): 1.9 h on 32 vCPUs (Intel Xeon).", "Together these used 84 vCPU-hours."]}}